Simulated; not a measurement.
{"material": "amorphous Si₀.₈Mg₀.₂O₁.₈ on 4H-SiC", "family": "amorphous insulators on GaN and silicon carbide", "design": {"channel": "4H-SiC", "host": "Si", "guest": "Mg", "share": 0.2, "nitrogen": 0}, "what": "band alignment of amorphous Si₀.₈Mg₀.₂O₁.₈ on 4H-SiC(0001)", "method": "The line-up is the mean of 10 stacks in r²SCAN, and the insulator's edges are the median of 6 vibrating cells in dielectric-dependent PBE0. All were quenched with the learned potential PET-MAD. The channel's edges are HSE06's, with spin–orbit coupling. The code is our DFT code, but for the channel's lattice and spin–orbit shift and the permittivity, which are VASP's. The interfaces are abrupt, with no interlayer. A stack has a gap if r²SCAN gives it over 0.3 eV at its one k-point. The others are averaged in, and the barriers are unsound if they are the majority. The optical permittivity is from r²SCAN in VASP.", "check_against_measurements": {"summary": "Barriers for holes were compared with 18 photoemission values from three groups, mostly of simple oxides on GaN. A change of insulator within one group's values was 0.63 eV off, against 1.03 eV for predicting no change, but among the metal oxides alone it was hardly better than predicting no change. Barriers for electrons failed the same check (1.6 eV off, no better than no change), and oxynitrides, the interface's own dipole and the other properties are unchecked.", "properties": {"barrier for holes": {"bar": "missed, with an error in a change of 0.63 eV, where 0.5 was allowed and predicting no change gives 1.03", "least_change_taken_as_resolved": "0.65 eV"}}, "failed": {"barrier for electrons": "an error in a change of 1.63 eV, against a bar of 0.50 and 1.60 for predicting no change"}}, "known_limit": "Against 12 measured cases on GaN and SiC, ten of this method's conduction edges were within about 0.8 eV, as often high as low. MgO's was about 3 eV too low, and that of an oxide of Al and Ti 1.5 eV too high. So a change in the barrier for electrons between insulators was no better than predicting none.", "caveats": ["By our own rule, a cell is partly crystallised if its cations' strongest Bragg peak is over half a perfect crystal's. Glassy ones have 0.15 to 0.4 of it, and some lie between.", "The hybrid's gaps of these glasses can miss those of real films by about 2 eV either way. Silica's is 9.9 eV against a measured 8.9 (Afanas'ev and Stesmans, 2000), and MgO's barriers on GaN are 2.3 eV for holes and 0.1 for electrons, against a measured 1.2 and 2.8 (Supardan and colleagues, 2019)."], "against_photoemission": "This very pair wasn't compared. In the check's SiO₂ on 4H-SiC, the insulator's conduction edge over the channel's valence edge is 0.13 eV above one group's measured value, and the barrier for holes is 0.88 eV above one group's measured value. This design may miss by another amount.", "percent_of_stacks_with_a_gap": 100.0, "channel_gap_ev": 3.137, "values": {"electron_barrier_ev": 2.703, "hole_barrier_ev": 2.867, "insulator_gap_ev": 8.707, "density_g_cm3": 2.245, "optical_permittivity": 2.16}, "standard_errors_of_sampling": {"electron_barrier_ev": 0.241, "hole_barrier_ev": 0.236, "insulator_gap_ev": 0.058, "density_g_cm3": 0.041, "optical_permittivity": 0.025}, "partly_crystallised_but_counted_with_the_rest": {"stacks": "0 of 10", "cells_of_the_glass": "0 of 6"}, "definitions": "The barrier for holes is the channel's valence edge less the insulator's, and that for electrons is the insulator's conduction edge less the channel's. By our own rule, the glass's valence edge passes over one filled level for every 20 anions, which in oxides usually puts it 0.2 to 0.7 eV under the highest, and with nitrogen can put it further. Its conduction edge passes over up to as many empty levels that are spread over fewer than ten atoms.", "run_times": ["r²SCAN and HSE06 on the channel's crystal in our DFT code (8 atoms): 8 s on 16 vCPUs (Intel Xeon).", "melt, quench and vibrations of the glass with PET-MAD, 6 runs (112 atoms): 4,597 to 8,632 s each on 4 vCPUs (AMD EPYC).", "r²SCAN relaxation of the glass in our DFT code, 6 runs (112 atoms): 106 to 1,488 s each on 16 vCPUs (AMD EPYC, Intel Xeon).", "levels of the glass in our DFT code, once with HSE06 and twice with dielectric-dependent PBE0, 6 runs (112 atoms): 199 to 477 s each on 16 vCPUs (AMD EPYC, Intel Xeon).", "melt and quench of the insulator on the channel with PET-MAD, 10 runs (292 atoms): 1,307 to 2,851 s each on 16 vCPUs (AMD EPYC).", "r²SCAN relaxation of the stack in our DFT code, 10 runs (388 atoms): 196 to 830 s each on 16 vCPUs (AMD EPYC, Intel Xeon)."]}